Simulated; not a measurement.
{"step": "Al(N(CH3)2)2(acac)* → Al(N(CH3)2)2* + acac*", "abbreviations": {"acac": "acetylacetonate, C5H7O2"}, "face": "NiAl(110)", "about": "Part of a network of reactions for the thermal atomic layer deposition of NiAl on itself. The slab was cut from the crystal at rev-vdW-DF2's lattice (a = 2.881 Å), and is 6.2 Å thick, with its lowest 50% of atoms held and Al and Ni outermost. In rev-vdW-DF2 it had the lowest surface energy of 8 endings of 5 low-index faces that aren't polar, each in its smallest cell, at chemical potentials midway between those of the film's equilibria with its two neighbouring solids. In rev-vdW-DF2's tests of this slab with Cl, CO and an adatom, a finer k-mesh than the energies' moved an energy of adsorption by up to 0.02 eV (1.2%), a wider cell (where the site was the same) by 0.01 eV (1.1%), and more held layers by 0.04 eV (2.9%), where the percentages are of those energies' mean size.", "method": "Plane-wave PAW DFT in our DFT code. rev-vdW-DF2 made the structures and vibrations, from starts that learned potentials proposed, and r²SCAN+rVV10, optB88-vdW and RPBE are single points on those structures. optB88-vdW is close kin to rev-vdW-DF2, so their agreement shows little, and RPBE has no dispersion, so it binds large fragments too weakly. A star marks what is adsorbed. Each fragment is alone in its cell on a clean face, where a film that grows is crowded and rough. Energies are electronic, with no zero-point energy unless they say so. The slab is Al56Ni56, with its lowest 56 atoms held, in a cell of 1.64 nm² by 25 Å, with a dipole correction. Its k-mesh is 2×2 shifted for structures and 3×3 for energies, which are extrapolated from a Gaussian smearing of 0.2 eV. Each energy had a search for lower electronic states. rev-vdW-DF2's also tested for a magnet, and the other methods have spin only where it found one. Wavenumbers are with the slab held still, so by the reduced mass the stretch of a bond to one of its atoms is too low, by up to about half where that atom is much the lighter. Reactants and products are each at their lowest found, and apart, from runs that aren't among those timed here. Free molecules and solids were relaxed in rev-vdW-DF2 too, in cells and meshes of their own, and each method has one cutoff for them and the slab. Atoms count as bonded within 1.22 times the sum of their covalent radii plus 0.1 Å, and hollows of different stacking aren't told apart.", "search": "The learned potential PET-MAD began 32 scans, and refined the lowest, which it also tried at 24 other places. Another learned potential climbed from 32 copies of the lowest tops. DFT tried 3 of the lowest paths, and a lower one may exist. Moves between sites and conformers are taken to be faster than the step. One calculator jumped between all these structures, which is the likely cause of any warning on its trajectory's energy.", "known_errors": ["Against 15 barriers of small molecules on Ru, Rh, Ir and NiAl, derived from measurements (three are those of functionals that match molecular beams, one of them RPBE), the mean absolute error was 0.41 eV (46% of the mean size) in rev-vdW-DF2, 0.50 (55%) in r²SCAN+rVV10, 0.35 (39%) in optB88-vdW and 0.16 (18%) in RPBE. On average rev-vdW-DF2 put the 7 from the gas 0.56 eV (77%) too low, the 5 splittings on the surface 0.29 eV (31%) too low and the 3 recombinations 0.28 eV (22%) too high. In rev-vdW-DF2, 29 differences between them of over 0.2 eV (0.87 on average) were 58% off, and 86% had the right sign. So rev-vdW-DF2 missed our pass mark (0.2 eV and 25%, with differences under 50% off and 85% right in sign). RPBE met it. Trends between faces are barely tested. No measured case had a halogen, a precursor or a large ligand, or was on Mo or a silicide.", "In all 26 whole reactions that were checked against tabulated enthalpies (of metal halides, carbonyls and RuO₄), all four methods put the way from the gaseous precursor to the film too far uphill, by a mean 1.6 to 1.9 eV a molecule (47% to 57% of the mean size). Their spread doesn't show this error, and how it's shared among the steps is unknown.", "A random 162 steps were searched again on PET-MAD alone, about three times as hard and from another seed. In rev-vdW-DF2 its top was over 0.1 eV lower (about 14% of a typical barrier) in 24, and that much higher in 11. Only 10 of the lower ones were converged saddles that lead to the products, and those were at most 0.5 eV lower.", "As a test of the program alone, VASP made r²SCAN+rVV10 single points on the same structures for 1099 steps of smaller fragments without spin. Its barriers differed from our DFT code's by a mean 0.004 eV (0.6% of their mean size), and by at most 0.03."], "outcome": "The top is a saddle that was converged on DFT's forces, with a negative curvature along its mode. DFT relaxations from its two sides gave the structures before and after it. Those could stop at 0.05 eV/Å, so either may be a shelf and no true minimum. The saddle's mode hardly changes the reacting Al–O distance, so it's mainly another motion, such as a turn, a slide or an approach to the slab.", "top_above_the_reactants_eV": {"rev-vdW-DF2": 1.2, "r²SCAN+rVV10": 1.27, "optB88-vdW": 1.2, "RPBE": 1.32, "range": "0.12 eV, 10% of their mean size (0.07 eV without RPBE)"}, "top_above_the_free_molecule_eV": {"rev-vdW-DF2": -0.87, "r²SCAN+rVV10": -0.98, "optB88-vdW": -1.02, "RPBE": 1.24, "range": "2.26 eV, 220% of their mean size (0.15 eV without RPBE)", "signs": "differ, but only by RPBE's"}, "reaction_energy_eV": {"rev-vdW-DF2": 0.59, "r²SCAN+rVV10": 0.58, "optB88-vdW": 0.63, "RPBE": 0.53, "range": "0.10 eV, 17% of their mean size (0.05 eV without RPBE)", "signs": "agree"}, "rates": {"about": "By transition-state theory, at kT/h over the highest in free energy of the top and the two sides, with no tunnelling, diffusion or count of equivalent paths. Where two fragments meet, a constant is per site, and is to be multiplied by both coverages. The adsorbate's atoms vibrate harmonically on a rigid slab, with imaginary modes and those under 50 cm⁻¹ raised to that, which understates the entropy of what is loosely bound.", "°C": [200, 300, 400], "forward": {"rev-vdW-DF2_zero_point_change_to_the_top_eV": -0.07, "rev-vdW-DF2_prefactor_over_the_top_at_300_°C_per_s": "1.7e+13", "log10_rate_constant_per_s": {"rev-vdW-DF2": [1.1, 3.3, 4.8], "r²SCAN+rVV10": [0.4, 2.7, 4.3], "optB88-vdW": [1.0, 3.2, 4.8], "RPBE": [-0.1, 2.3, 3.9], "range": [1.2, 1.0, 0.9], "range_without_RPBE": [0.7, 0.6, 0.5]}}, "backward": {"rev-vdW-DF2_zero_point_change_to_the_top_eV": -0.01, "rev-vdW-DF2_prefactor_over_the_top_at_300_°C_per_s": "1.9e+12", "log10_rate_constant_per_s": {"rev-vdW-DF2": [5.8, 7.0, 7.8], "r²SCAN+rVV10": [5.1, 6.3, 7.2], "optB88-vdW": [6.2, 7.3, 8.0], "RPBE": [4.0, 5.5, 6.5], "range": [2.2, 1.8, 1.5], "range_without_RPBE": [1.1, 1.0, 0.8]}}, "from_the_gas": {"about": "Of an ideal gas that is trapped at every collision, and then either leaves or takes this step, on 15 sites a nm².", "collisions_per_site_and_s_at_10_Pa": [5500.0, 5000.0, 4600.0], "log10_chance_per_collision": {"rev-vdW-DF2": [0.0, -0.2, -0.8], "r²SCAN+rVV10": [0.0, 0.0, -0.3], "optB88-vdW": [0.0, 0.0, -0.1], "RPBE": [-20.7, -18.3, -16.5], "range": [20.7, 18.3, 16.4], "range_without_RPBE": [0.0, 0.2, 0.7]}}}, "in_rev-vdW-DF2": {"apart": {"Al(N(CH3)2)2(acac)*": "Al to 2 Al and 1 Ni; N to 1 Al (×2)", "Al(N(CH3)2)2*": "Al to 2 Al and 2 Ni; N to 1 Al (×2)", "acac*": "O to 1 Al (×2)"}, "along_the_path": {"before": {"eV_against_the_top_on_the_structures_mesh": -0.74, "parting_Al1–O7_Å": 1.93, "bonded": "Al to 2 Al and 1 Ni; O to 1 Al (×2); N to 1 Al"}, "top": {"eV_against_the_top_on_the_structures_mesh": 0.0, "parting_Al1–O7_Å": 3.56, "bonded": "Al to 2 Al and 1 Ni; O to 1 Al and 1 Ni; O to 1 Al; N to 1 Al"}, "after": {"eV_against_the_top_on_the_structures_mesh": 0.0, "parting_Al1–O7_Å": 3.6, "bonded": "Al to 3 Al and 1 Ni; O to 1 Al and 1 Ni; O to 1 Al; N to 1 Al"}}, "at_the_top": {"bonds_to_the_slab_Å": {"Al1–Ni(s)": [2.28], "Al1–Al(s)": [2.82, 3.0], "O7–Al(s)": [1.95], "O7–Ni(s)": [2.15], "O15–Al(s)": [1.93], "N20–Al(s)": [2.09]}, "own_bonds_Å": {"C2–C6": 1.49, "C6–O7": 1.31, "C6–C8": 1.4, "C8–C10": 1.4, "C10–C11": 1.49, "C10–O15": 1.3, "Al1–N20": 1.94, "C16–N20": 1.48, "N20–C21": 1.48, "Al1–N29": 1.8, "C25–N29": 1.45, "N29–C30": 1.45}, "bader_charge_e": -0.68, "bader_charges_e": {"Al1": 2.02, "C2": 0.01, "C6": 0.68, "O7": -1.31, "C8": -0.03, "C10": 0.72, "C11": 0.01, "O15": -1.32, "C16": 0.28, "N20": -1.48, "C21": 0.29, "C25": 0.36, "N29": -1.4, "C30": 0.34}, "work_function_eV": {"clean": 4.87, "with_it": 3.63}, "d_band_centre_of_the_bonded_atoms_when_clean_eV": -1.54, "largest_move_of_a_slab_atom_Å": 0.5, "wavenumbers_cm-1": "26 40 48 58 67 81 89 102 112 121 130 154 164 171 172 180 184 187 194 206 217 238 255 265 273 283 297 360 383 406 421 440 508 515 530 619 637 656 781 885 922 931 972 993 1000 1004 1010 1020 1049 1073 1075 1093 1120 1134 1152 1161 1208 1252 1276 1312 1343 1346 1382 1389 1393 1407 1410 1412 1413 1417 1418 1422 1424 1432 1439 1444 1453 1464 1473 1525 2851 2858 2877 2881 2892 2893 2900 2927 2932 2951 2962 2981 2984 2988 2992 3022 3041 3050 3112", "structure_Å": "Al1 0.00 0.00 2.05; C2 -2.43 4.40 3.32; H3 -1.45 4.74 2.95; H4 -2.49 4.49 4.41; H5 -3.18 5.07 2.87; C6 -2.70 3.01 2.86; O7 -2.29 2.70 1.65; C8 -3.40 2.10 3.65; H9 -3.70 2.41 4.65; C10 -3.80 0.83 3.20; C11 -4.67 -0.05 4.02; H12 -4.26 -1.07 4.05; H13 -4.81 0.32 5.04; H14 -5.66 -0.12 3.53; O15 -3.48 0.37 2.03; C16 -1.50 -2.34 2.93; H17 -1.64 -3.43 2.80; H18 -2.35 -1.83 2.45; H19 -1.52 -2.13 4.02; N20 -0.23 -1.91 2.32; C21 0.88 -2.61 3.00; H22 0.89 -2.39 4.08; H23 0.79 -3.70 2.86; H24 1.85 -2.31 2.57; C25 0.05 0.38 4.92; H26 0.98 0.41 5.52; H27 -0.30 -0.66 4.89; H28 -0.71 0.97 5.47; N29 0.26 0.91 3.58; C30 0.72 2.28 3.63; H31 0.87 2.68 2.61; H32 -0.01 2.94 4.15; H33 1.68 2.37 4.16; Al(s) 2.12 -0.41 -0.04; Al(s) -0.23 -2.16 0.24; Ni(s) -0.31 0.44 -0.17; Al(s) -2.61 1.16 0.49; Ni(s) -2.58 3.79 -0.18"}}, "notes": ["Whatever has over nine atoms other than H is in a wider cell than the rest. Each energy is taken against its own cell's clean slab.", "No barrier was sought between the gas and its adsorbed state."], "doubts": ["Some of these results are doubtful; see the notes after them."], "notes_on_the_results": {"doubts": ["On a rigid slab the saddle has no imaginary mode, so its lowest one is left out of the rates."]}, "run_times": ["a search for a fragment's poses with the learned potential PET-MAD (145 atoms): 1,657 s on 16 vCPUs (AMD EPYC).", "a search for a step's saddles with the learned potential PET-MAD (145 atoms): 2,605 s on 16 vCPUs (Intel Xeon).", "rev-vdW-DF2 search for a saddle and its ends in our DFT code, with the learned potential PET-MAD choosing the steps, 2 runs (145 atoms): 304 to 2,853 s each on 16 vCPUs (AMD EPYC).", "rev-vdW-DF2 relaxation of a slab in our DFT code (112 atoms): 39 s on 16 vCPUs (AMD EPYC).", "rev-vdW-DF2 single point on a slab in our DFT code, with a search for lower electronic states, 3 runs (112 to 145 atoms): 30 to 372 s each on 16 vCPUs (AMD EPYC).", "r²SCAN+rVV10 single point on a slab in our DFT code, with a search for lower electronic states, 2 runs (112 to 145 atoms): 181 to 534 s each on 16 vCPUs (AMD EPYC).", "optB88-vdW single point on a slab in our DFT code, with a search for lower electronic states, 2 runs (112 to 145 atoms): 49 to 127 s each on 16 vCPUs (AMD EPYC, Intel Xeon).", "RPBE single point on a slab in our DFT code, with a search for lower electronic states, 2 runs (112 to 145 atoms): 39 to 232 s each on 16 vCPUs (AMD EPYC, Intel Xeon).", "searches for saddles and their ends with a learned potential, and not DFT (145 atoms): 42 s on one shared H100.", "rev-vdW-DF2 force constants of an adsorbate by finite differences in our DFT code, 6 runs (145 atoms): 666 to 1,602 s each on 16 vCPUs (AMD EPYC)."]}